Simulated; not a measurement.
{"series": "The resistance of grain boundaries in Ir (fcc): the misorientation of the (310) twin, on other planes through [001]", "what_changes": "the plane's inclination to (310). A member keeps its usual name, which may be another description of the same boundary.", "about": "These values are gathered from the members' own records, and the series may have further members that aren't given here. A pair of members is compared in the methods that have both. The methods disagree on it if two put it in opposite orders, each by more than any stated margin, and it's otherwise too close to tell if one is within that margin. Signs are counted likewise. A percentage is null where the mean size is within the margin. Agreement between methods doesn't show that they're right.", "quantities": [{"quantity": "the specific resistance at 300 K, in fΩ m²", "methods_and_checks": ["Landauer transmission from plane-wave DFT, in r²SCAN, PBEsol, LAK (the meta-GGA of Lebeda, Aschebrock and Kümmel) and PBEsol+SOC (with spin–orbit coupling), across one flat, ordered boundary that r²SCAN relaxed from potentials' proposals. The resistance leaves out the perfect crystals' ballistic one. This method missed its lab check. As a share of what measured polycrystals show for each boundary crossed, which is itself uncertain by up to twofold, the median resistance of clean coincidence boundaries was about 90% in Al, 20% in Cu and 20% in Ni. Against less certain measurements it was about 50% in Au and 80% in Mo. Aluminium's coherent twin resisted 9 times as much as in its one measurement, in each of two programs. Earlier studies by this method missed too, as real boundaries in bulk metals resisted more than the calculated ones."], "members": [{"member": "Σ5 (310)[001] symmetric tilt boundary, at 0°", "note": "In the transmission's longer slab r²SCAN leaves a force of 0.10 eV/Å on a relaxed atom.", "r²SCAN": 0.792, "PBEsol": 0.787, "LAK": 0.822, "PBEsol+SOC": 0.828}, {"member": "Σ5 (430)/(100)[001] asymmetric tilt boundary, at 18.4°", "note": "In PBEsol+SOC: the program didn't reach its target for the k-points. In the transmission's longer slab r²SCAN leaves a force of 0.12 eV/Å on a relaxed atom.", "r²SCAN": 0.75, "PBEsol": 0.743, "LAK": 0.783, "PBEsol+SOC": 0.771}, {"member": "Σ5 (110)/(7-10)[001] asymmetric tilt boundary, at 26.6°", "note": "In PBEsol+SOC: the program didn't reach its target for the k-points. In the transmission's longer slab r²SCAN leaves a force of 0.12 eV/Å on a relaxed atom.", "r²SCAN": 0.683, "PBEsol": 0.674, "LAK": 0.717, "PBEsol+SOC": 0.71}, {"member": "Σ5 (670)/(9-20)[001] asymmetric tilt boundary, at 31.0°", "note": "In the transmission's longer slab r²SCAN leaves a force of 0.18 eV/Å on a relaxed atom.", "r²SCAN": 0.642, "PBEsol": 0.632, "LAK": 0.674, "PBEsol+SOC": 0.67}, {"member": "Σ5 (210)[001] symmetric tilt boundary, at 45°", "note": "In the transmission's longer slab r²SCAN leaves a force of 0.10 eV/Å on a relaxed atom.", "r²SCAN": 0.458, "PBEsol": 0.45, "LAK": 0.487, "PBEsol+SOC": 0.498}], "agreement": {"margin": 0.02, "all methods": {"on_each_member's_sign": {"agree": 5, "disagree": 0}, "on_each_pair's_order": {"agree": 10, "disagree": 0}}, "PBEsol against r²SCAN": {"on_each_member's_sign": {"agree": 5, "disagree": 0}, "on_each_pair's_order": {"agree": 10, "disagree": 0}, "mean_difference": -0.0078, "mean_absolute_difference_as_percent_of_the_mean_size": 1.2, "mean_absolute_difference_in_changes_between_members_as_percent_of_their_mean_size": 1.5}, "LAK against r²SCAN": {"on_each_member's_sign": {"agree": 5, "disagree": 0}, "on_each_pair's_order": {"agree": 10, "disagree": 0}, "mean_difference": 0.0316, "mean_absolute_difference_as_percent_of_the_mean_size": 4.8, "mean_absolute_difference_in_changes_between_members_as_percent_of_their_mean_size": 1.7}, "PBEsol+SOC against r²SCAN": {"on_each_member's_sign": {"agree": 5, "disagree": 0}, "on_each_pair's_order": {"agree": 10, "disagree": 0}, "mean_difference": 0.0304, "mean_absolute_difference_as_percent_of_the_mean_size": 4.6, "mean_absolute_difference_in_changes_between_members_as_percent_of_their_mean_size": 6.1}}}]}